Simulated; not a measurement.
{"formula": "Tl2USi4O12", "space_group": "C2/c", "property": "relaxed structure and formation energy", "method": {"name": "r²SCAN", "program": "dft", "known_error": "On compounds of Pa to Cm in our tests, with or without rVV10, it missed over 50 measured formation enthalpies by 0.07 to 0.08 eV per atom and 147 volumes by 2.2% on average. Its competing phases and elements may have used any of our builds. Put on one zero, their energies agreed within 0.13 meV per atom in nine of ten, but about one magnetic run in fifty ended in another state."}, "notes": ["A learned potential took the relaxation's first steps, and DFT finished it. No distortion of lower symmetry was looked for, except any that an order of spins or orbitals brings, so the crystal may be unstable against one.", "The values with spin–orbit coupling rest on a further run, with no atom moved. All the others leave it out. With Pa to Cm we haven't tested the coupling's effect on the formation energy against measurement, and it can differ much between functionals and between programs.", "The hull is built from a list of measured and predicted phases of these elements, in the same method. Most of those were relaxed by a learned potential and then loosely by DFT, which in a few left the potential's cell as it was.", "In our tests the cohesive energies of Th to Cm missed by up to 1 eV per atom.", "Without spin–orbit coupling, which lowers free atoms of Tl, Pb, Bi and Po, the cohesive energy is too high.", "A label such as Si1 counts that element's sites, in the structure's order.", "Our list of phases has no other structure of this formula, so none was compared.", "Uranium has no stable isotope, so this crystal is radioactive.", "Where empty 5f levels set the gap, that in r²SCAN can be far narrower than a hybrid functional's, and we haven't tested it against measurement.", "With spin–orbit coupling a gap in r²SCAN is usually too narrow, so it needn't be nearer the real one than the gap without."], "values": {"formation_energy_eV_per_atom": -2.756, "energy_above_hull_meV_per_atom": 0, "cohesive_energy_eV_per_atom": 6.04, "band_gap_eV": 2.61, "gap_is_direct": true, "least_direct_gap_eV": 2.61, "density_g_per_cm3": 5.19, "volume_Å3_per_atom": 16.03, "magnetic_order": "none", "formation_energy_with_spin_orbit_eV_per_atom": -2.745, "band_gap_with_spin_orbit_eV": 2.35, "least_direct_gap_with_spin_orbit_eV": 2.35, "dimensions_of_bonding": 3, "is_polar": false, "nearest_neighbours_Å": {"Si–O": 1.6, "U–O": 1.84, "Tl–O": 2.77}, "neighbours": {"Tl": "8 O (4 at 2.77 to 2.88 and 4 at 3.23 to 3.39 Å) [3 more O at 3.77 to 3.83 Å]", "U": "6 O (2 at 1.84, 2 at 2.23 and 2 at 2.24 Å, the nearest two 180° apart) [UO₆ octahedron, uneven bonds]", "Si1 and Si2": "4 O at 1.60 to 1.63 Å [SiO₄ tetrahedron, angles 107 to 113°]", "O1": "2 Si at 1.61 Å (180° apart)", "O2 and O4": "2 Si at 1.61 to 1.63 Å (137 to 154° apart)", "O3": "2 Si at 1.63 Å (151° apart) and 1 Tl at 3.23 Å", "O5": "1 Si at 1.60 Å, 1 U at 2.23 Å and 1 Tl at 2.88 Å", "O6": "1 Si at 1.61 Å, 1 U at 2.24 Å and 2 Tl at 2.77 and 3.30 Å", "O7": "1 U at 1.84 Å and 2 Tl at 2.78 and 2.85 Å"}, "shortest_distances_of_other_pairs_Å": {"Si–Si": 3.03, "U–Si": 3.57, "Tl–Si": 3.7, "Tl–U": 3.92}, "lowest_mixture_of_other_formulas": [{"formula": "SiO2", "space_group": "P3_221", "share_of_atoms": 0.434, "formation_energy_eV_per_atom": -3.021, "structure_is_from": "the Materials Project"}, {"formula": "Tl2U2O7", "space_group": "Imma", "share_of_atoms": 0.289, "formation_energy_eV_per_atom": -2.669, "structure_is_by_analogy": true}, {"formula": "Tl4Si5O12", "space_group": "C2/c", "share_of_atoms": 0.276, "formation_energy_eV_per_atom": -2.42, "structure_is_from": "the Materials Project"}], "energy_above_that_mixture_meV_per_atom": -3}, "structure": {"cell": {"a": 18.099, "b": 6.922, "c": 11.931, "beta": 125.4}, "sites": [["Tl", "8f", 0.1964, 0.2323, 0.6114], ["U", "4c", 0.25, 0.25, 0], ["Si", "8f", 0.0458, 0.1944, -0.0082], ["Si", "8f", 0.0709, 0.4736, 0.2204], ["O", "4a", 0, 0, 0], ["O", "4e", 0, 0.3884, 0.25], ["O", "8f", 0.0324, 0.3221, 0.6386], ["O", "8f", 0.0823, 0.3206, 0.1293], ["O", "8f", 0.1282, 0.1386, 0.9832], ["O", "8f", 0.1697, 0.499, 0.8616], ["O", "8f", 0.223, 0.1023, 0.8524]], "relaxed_in": "r²SCAN", "before_relaxation": {"source": "a guess, made by putting other elements into another crystal's structure, and relaxing or resizing it with learned potentials", "space_group": "C2/c", "cell": {"a": 18.089, "b": 7.006, "c": 12.189, "beta": 125.02}, "sites": [["Tl", "8f", 0.2067, 0.2154, 0.6345], ["U", "4c", 0.25, 0.25, 0], ["Si", "8f", 0.0471, 0.1959, 0.0002], ["Si", "8f", 0.07, 0.4834, 0.2157], ["O", "4a", 0, 0, 0], ["O", "4e", 0, 0.4144, 0.25], ["O", "8f", 0.0305, 0.3252, 0.6241], ["O", "8f", 0.0815, 0.3136, 0.1364], ["O", "8f", 0.1315, 0.1474, 0.9948], ["O", "8f", 0.1692, 0.4774, 0.8489], ["O", "8f", 0.2249, 0.083, 0.8645]]}}, "notes_on_the_results": {"notes": ["Through its 8 O, Tl shares edges with 1 Tl, 2 U and 3 Si, and corners with 3 Tl, 1 U and 3 Si. Through its 6 O, U shares edges with 4 Tl, and corners with 2 Tl and 4 Si. Through its 4 O, Si1 shares edges with 2 Tl, and corners with 1 Tl, 1 U and 3 Si (Si–O–Si 151 to 180°). Through its 4 O, Si2 shares an edge with 1 Tl, and corners with 2 Tl, 1 U and 3 Si (Si–O–Si 137 to 154°).", "The formation energy is relative to hcp Tl, α-U, diamond Si and O₂ molecules.", "The relaxed crystal is itself among the listed phases, one built by analogy with a form of K₂USi₄O₁₂.", "No moments survive from a start with parallel spins.", "The band gap is direct, at Γ. The conduction bands are as low at the zone-boundary point k = (1, 0, 0), to within 0.01 eV. Here k is in the reciprocal axes of the conventional cell."]}, "run_times": {"relaxation_and_ground_state": ["The learned potential PET-OMat, first guess at the structure, which DFT may not use (38 atoms): 18 s on 4 vCPUs (AMD EPYC).", "r²SCAN single point (38 atoms, 24 k-points, spin-polarised): 19 s on 16 vCPUs (Intel Xeon).", "r²SCAN single point (38 atoms, 12 k-points): 32 s on 4 vCPUs (Intel Xeon).", "r²SCAN relaxation, 2 runs (38 atoms): 51 s (72 k-points, 2 steps) and 4.4 min (24 k-points, 20 steps) on 16 vCPUs (Intel Xeon).", "r²SCAN single point with band energies, 2 runs (38 atoms, 24 k-points): 16 s (bands at 10 k-points) and 27 s (bands at 46 k-points) on 16 vCPUs (Intel Xeon).", "r²SCAN+SOC single point with band energies, 2 runs (38 atoms, 12 k-points): 34 s (bands at 9 k-points) and 43 s (with a search for the band edges over many further k-points) on 16 vCPUs (Intel Xeon).", "Together these used 2.1 vCPU-hours."]}}